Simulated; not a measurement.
{"material": "amorphous Nb₅₃Si₂₄Ti₂₃ oxide", "family": "optical oxide films and glasses", "design": {"base": "Nb", "second": "Ti", "second_percent": 23, "third": "Si", "third_percent": 24, "fourth": null, "fourth_percent": 0}, "nominal_atomic_percent": {"Nb": 16.23, "O": 69.37, "Si": 7.35, "Ti": 7.04}, "method": "One cell of this glass, which learned potentials quenched from the melt and DFT then relaxed. One cell's values scatter about the glass's. Springs kept the hot anions from pairing. So fast a quench leaves more disorder than a real glass has, and the composition may really crystallise or unmix. VASP then calculated the cells in r²SCAN+rVV10 at one k-point, without spin. A cell counts as relaxed if no force is over 0.15 eV/Å. A learned potential proposes how the ions follow a strain or a field, and directions in which it slides are pinned. That can leave one cell's modulus a fifth too high. The moduli are Voigt's averages, an upper bound. Neighbours are counted within 1.32 times the cation's usual distance to its three nearest anions, and their means are over the cations. The mean bond length averages each kind of bond's median. The formation energy is from the elements' crystals and molecules, whose runs had their own cutoff and k-meshes, with no correction. The electrons' responses are plain r²SCAN's. The spectrum is of independent electrons on a finer mesh, with the empty bands raised by HSE06's shift. Tauc's line is fitted where α is 30,000 to 200,000 per cm, and no gap is given where it ends well below the cells' lowest transitions. The index is at 633 nm, from ε∞ in a finite field, with that spectrum's dispersion.", "check_against_measurements": {"summary": "Against measurements on dense films and bulk glasses of oxides and oxynitrides, this method's mean error, and its root-mean-square error in a change, were: density 1% low and 5% (45 cases); Young's modulus 18% low and 21% (29 cases); index 1% high and 3% (34 cases); dielectric constant κ 3% low and 37% (76 cases); Tauc gap 13% low and 23% (31 cases, and 1 with no value). Over amorphous materials of all sorts, they were 1% high and 2% for 50 bond lengths, and 1% high and 13% for 53 coordination numbers. No formation energy or thermal conductivity was compared.", "properties": {"density": {"bar": "met", "least_change_taken_as_resolved": "12%"}, "Young's modulus": {"bar": "missed, with an error in a change of 21% (23% among films), against a bar of 11% and 64% for predicting no change", "least_change_taken_as_resolved": "26%"}, "refractive index": {"bar": "missed, with an error in a change of 4.1% among films, against a bar of 3.5% and 19% for predicting no change", "least_change_taken_as_resolved": "7%"}, "dielectric constant κ": {"bar": "missed, with an error in a change of 37% (45% among films), against a bar of 15% and 90% for predicting no change", "least_change_taken_as_resolved": "57%"}, "Tauc gap": {"bar": "missed, with an error in a change of 23%, against a bar of 9% and 39% for predicting no change", "least_change_taken_as_resolved": "26%"}, "mean bond length": {"bar": "missed, with an error in a change of 2.7% among films, against a bar of 2% and 22% for predicting no change", "least_change_taken_as_resolved": "4%"}, "mean coordination number": {"bar": "missed, with an error in a change of 13% (15% among films), against a bar of 10% and 69% for predicting no change", "least_change_taken_as_resolved": "17%"}}}, "atoms_in_the_cell": {"Nb": 16, "O": 68, "Si": 7, "Ti": 7}, "density_g_per_cm3": 3.749, "youngs_modulus_gpa": 77.098, "mean_coordination": 5.033, "mean_bond_length_angstrom": 1.874, "formation_energy_ev_per_atom": -2.951, "static_dielectric_constant": 20.622, "refractive_index": 2.051, "tauc_gap_ev": 4.222, "bulk_modulus_gpa": 56.413, "shear_modulus_gpa": 30.3, "electronic_dielectric_constant": 4.006, "hse06_gap_between_levels_at_gamma_ev": 3.864, "failures": [], "structure_from_the_learned_potential": {"cubic_cell_side_angstrom": 11.14, "positions_angstrom": {"Nb": [[4.726, 5.245, 2.818], [5.08, 10.462, 2.861], [1.498, 0.936, 8.004], [0.125, 11.104, 4.826], [2.148, 5.395, 4.585], [8.694, 3.159, 9.464], [0.098, 4.367, 7.091], [0.411, 8.094, 0.459], [10.404, 5.984, 3.339], [5.274, 0.856, 6.226], [9.19, 3.183, 4.291], [4.599, 1.623, 9.183], [8.183, 8.601, 3.828], [2.772, 1.475, 0.635], [7.642, 0.902, 0.726], [1.971, 8.348, 3.268]], "O": [[7.892, 7.092, 8.517], [8.639, 9.902, 8.44], [3.553, 9.259, 3.117], [7.897, 3.713, 5.578], [9.629, 3.315, 7.934], [1.589, 8.384, 10.163], [0.497, 5.177, 8.797], [0.763, 6.916, 4.285], [4.742, 0.335, 4.376], [5.329, 9.636, 0.934], [7.655, 2.905, 0.394], [2.199, 10.113, 7.991], [4.844, 10.024, 6.671], [9.442, 9.844, 3.691], [1.125, 9.498, 4.573], [7.969, 7.985, 2.034], [6.577, 0.505, 2.151], [8.853, 1.308, 9.883], [5.893, 4.887, 6.853], [6.063, 1.349, 7.987], [10.479, 6.942, 1.842], [10.701, 4.223, 5.178], [0.946, 2.715, 7.54], [5.652, 3.963, 1.818], [1.009, 4.966, 0.235], [9.4, 0.73, 1.369], [9.79, 4.292, 10.474], [7.084, 3.959, 9.019], [1.082, 0.541, 0.39], [5.743, 8.626, 9.094], [1.981, 2.9, 1.539], [9.838, 4.283, 2.803], [4.54, 3.512, 8.702], [8.938, 6.783, 4.182], [10.893, 8.171, 7.767], [1.878, 7.447, 1.564], [8.321, 8.531, 5.977], [5.509, 2.63, 5.549], [3.685, 0.452, 1.813], [6.104, 0.832, 10.532], [3.09, 7.806, 7.85], [9.836, 1.554, 4.581], [6.432, 9.369, 3.746], [7.848, 10.309, 10.945], [5.954, 5.007, 4.294], [3.665, 1.205, 7.37], [4.218, 2.333, 10.988], [1.754, 5.148, 6.399], [5.635, 6.752, 2.1], [10.454, 9.684, 11.081], [1.3, 0.697, 6.0], [3.275, 6.787, 3.993], [9.825, 5.838, 6.943], [7.104, 0.198, 5.932], [4.371, 10.651, 9.479], [3.455, 4.215, 4.069], [5.5, 6.005, 9.144], [10.555, 6.856, 10.477], [0.609, 9.35, 2.068], [1.148, 4.896, 2.926], [2.511, 1.392, 9.568], [7.759, 2.996, 2.966], [0.546, 0.635, 3.09], [3.325, 5.154, 1.515], [11.096, 0.253, 8.803], [6.909, 7.307, 10.94], [7.764, 5.375, 1.419], [9.983, 10.729, 6.217]], "Si": [[6.54, 7.218, 9.377], [7.071, 6.855, 1.326], [7.275, 3.844, 1.677], [1.861, 4.506, 1.504], [5.691, 4.582, 8.416], [11.028, 5.331, 10.279], [6.3, 4.041, 5.541]], "Ti": [[5.924, 10.065, 10.509], [11.058, 11.042, 1.56], [9.544, 10.685, 9.762], [1.484, 8.457, 8.341], [4.121, 9.368, 8.09], [9.273, 7.422, 7.349], [8.35, 10.285, 6.652]]}}, "structure_relaxed_by_dft": {"cubic_cell_side_angstrom": 11.122, "positions_angstrom": {"Nb": [[4.715, 5.276, 2.808], [5.06, 10.449, 2.853], [1.514, 0.927, 7.991], [0.113, 11.074, 4.822], [2.153, 5.351, 4.579], [8.673, 3.147, 9.447], [0.095, 4.355, 7.081], [0.405, 8.075, 0.464], [10.382, 5.961, 3.351], [5.256, 0.869, 6.21], [9.169, 3.172, 4.277], [4.601, 1.616, 9.187], [8.179, 8.606, 3.832], [2.751, 1.452, 0.619], [7.627, 0.912, 0.734], [1.964, 8.316, 3.273]], "O": [[7.888, 7.062, 8.49], [8.594, 9.889, 8.437], [3.553, 9.23, 3.144], [7.89, 3.717, 5.571], [9.603, 3.32, 7.91], [1.584, 8.377, 10.149], [0.475, 5.161, 8.785], [0.777, 6.885, 4.292], [4.735, 0.35, 4.363], [5.324, 9.617, 0.933], [7.641, 2.906, 0.382], [2.212, 10.091, 7.986], [4.851, 10.002, 6.649], [9.451, 9.851, 3.717], [1.113, 9.467, 4.579], [7.998, 7.995, 2.029], [6.542, 0.529, 2.147], [8.845, 1.299, 9.869], [5.88, 4.901, 6.849], [6.058, 1.356, 7.972], [10.488, 6.919, 1.846], [10.684, 4.227, 5.153], [0.937, 2.695, 7.557], [5.648, 3.995, 1.803], [1.0, 4.987, 0.236], [9.383, 0.738, 1.373], [9.761, 4.28, 10.462], [7.065, 3.95, 9.004], [1.059, 0.516, 0.374], [5.758, 8.618, 9.051], [1.954, 2.883, 1.505], [9.816, 4.269, 2.786], [4.522, 3.499, 8.694], [8.912, 6.774, 4.174], [10.869, 8.186, 7.75], [1.897, 7.446, 1.554], [8.311, 8.531, 5.97], [5.499, 2.641, 5.548], [3.658, 0.427, 1.815], [6.098, 0.827, 10.495], [3.08, 7.781, 7.838], [9.818, 1.539, 4.579], [6.428, 9.363, 3.73], [7.833, 10.297, 10.948], [5.938, 5.011, 4.281], [3.647, 1.193, 7.357], [4.223, 2.318, 10.995], [1.755, 5.112, 6.402], [5.653, 6.768, 2.091], [10.421, 9.654, 11.08], [1.293, 0.685, 6.0], [3.286, 6.741, 3.958], [9.835, 5.844, 6.904], [7.09, 0.216, 5.914], [4.365, 10.619, 9.459], [3.45, 4.181, 4.052], [5.485, 6.0, 9.152], [10.504, 6.856, 10.456], [0.598, 9.324, 2.078], [1.143, 4.881, 2.917], [2.517, 1.37, 9.58], [7.744, 2.994, 2.95], [0.557, 0.624, 3.089], [3.319, 5.14, 1.508], [11.085, 0.222, 8.794], [6.923, 7.333, 10.914], [7.774, 5.386, 1.399], [9.969, 10.717, 6.238]], "Si": [[6.54, 7.207, 9.356], [7.089, 6.872, 1.318], [7.265, 3.859, 1.662], [1.852, 4.493, 1.496], [5.671, 4.577, 8.411], [10.99, 5.332, 10.268], [6.293, 4.054, 5.537]], "Ti": [[5.929, 10.038, 10.488], [11.034, 11.02, 1.567], [9.541, 10.665, 9.743], [1.483, 8.446, 8.33], [4.121, 9.345, 8.065], [9.263, 7.419, 7.324], [8.326, 10.283, 6.65]]}}, "run_times": ["melt and quench on the learned potential PET-MAD-S 1.6 (with VASP's single points, to correct its pressure), 6 runs (98 to 101 atoms): 3,197 to 6,183 s each on 4 vCPUs (AMD EPYC, Intel Xeon).", "r²SCAN+rVV10 relaxation in VASP, 6 runs (98 to 101 atoms): 350 to 4,234 s each on 16 vCPUs (AMD EPYC, Intel Xeon).", "r²SCAN response to a field in VASP, 4 runs (98 to 101 atoms): 1,485 to 3,990 s each on 16 vCPUs (AMD EPYC, Intel Xeon).", "r²SCAN+rVV10 force constants in VASP, 4 runs (98 to 101 atoms): 607 to 832 s each on 16 vCPUs (AMD EPYC, Intel Xeon).", "r²SCAN+rVV10 elastic constants in VASP, 6 runs (98 to 101 atoms): 972 to 1,592 s each on 16 vCPUs (AMD EPYC, Intel Xeon).", "HSE06 levels in VASP, 4 runs (98 to 101 atoms): 172 to 304 s each on 16 vCPUs (AMD EPYC, Intel Xeon).", "r²SCAN optical spectrum in VASP, 4 runs (98 to 101 atoms): 539 to 1,263 s each on 16 vCPUs (AMD EPYC, Intel Xeon).", "r²SCAN response to a field in VASP (again, by damped steps, as the Born charges had missed their sum rule) (98 atoms): 5,370 s on 16 vCPUs (AMD EPYC)."]}